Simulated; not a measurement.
{"material": "amorphous Si₁O₁.₂₂N₀.₅₂ on GaN", "family": "amorphous insulators on GaN and silicon carbide", "design": {"channel": "GaN", "host": "Si", "guest": null, "share": 0.1, "nitrogen": 0.3}, "what": "one periodic stack of amorphous Si₁O₁.₂₂N₀.₅₂ and GaN(0001), with two interfaces", "formula": "Ga120H18N146O62Si46", "method": "Quenched from the melt with the learned potential PET-MAD, and partly relaxed in r²SCAN with the channel's inner planes held. The barriers use this stack's line-up, HSE06 edges for the channel, and dielectric-dependent PBE0 edges for the vibrating glass. The channel is two mirrored halves, whose backs are capped with hydrogen and face each other across a gap.", "check_against_measurements": {"summary": "Barriers for holes were compared with 18 photoemission values from three groups, mostly of simple oxides on GaN. A change of insulator within one group's values was 0.63 eV off, against 1.03 eV for predicting no change, but among the metal oxides alone it was hardly better than predicting no change. Barriers for electrons failed the same check (1.6 eV off, no better than no change), and oxynitrides, the interface's own dipole and the other properties are unchecked.", "properties": {"barrier for holes": {"bar": "missed, with an error in a change of 0.63 eV, where 0.5 was allowed and predicting no change gives 1.03", "least_change_taken_as_resolved": "0.65 eV"}}, "failed": {"barrier for electrons": "an error in a change of 1.63 eV, against a bar of 0.50 and 1.60 for predicting no change"}}, "known_limit": "Against 12 measured cases on GaN and SiC, ten of this method's conduction edges were within about 0.8 eV, as often high as low. MgO's was about 3 eV too low, and that of an oxide of Al and Ti 1.5 eV too high. So a change in the barrier for electrons between insulators was no better than predicting none.", "caveats": ["By our own rule, a cell is partly crystallised if its cations' strongest Bragg peak is over half a perfect crystal's. Glassy ones have 0.15 to 0.4 of it, and some lie between.", "The hybrid's gaps of these glasses can miss those of real films by about 2 eV either way. Silica's is 9.9 eV against a measured 8.9 (Afanas'ev and Stesmans, 2000), and MgO's barriers on GaN are 2.3 eV for holes and 0.1 for electrons, against a measured 1.2 and 2.8 (Supardan and colleagues, 2019)."], "against_photoemission": "This very pair wasn't compared. In the check's SiO₂ on GaN, the barrier for holes is within 0.1 eV of the median of 2 series of measurements (whose values span 1.2 eV). Nitrogen moves the valence edge, and this design may miss by another amount.", "quench_ps": 13.8, "partly_crystallised": false, "strongest_bragg_peak_of_the_cations": 0.253, "barriers_ev": {"electrons": 3.607, "holes": -0.185}, "r2scan_gap_at_one_k_point_ev": 0.404, "largest_force_left_ev_angstrom": 0.057, "structure_from_learned_potential": {"lattice_angstrom": [[9.567, 5.524, 0.0], [-9.567, 5.524, 0.0], [0.0, 0.0, 47.513]], "sites_fractional": [["Ga", 0.9984, 0.4942, 0.5963], ["Ga", 0.1669, 0.833, 0.5911], ["Ga", 0.0077, 0.9994, 0.5932], ["Ga", 0.1635, 0.3272, 0.5895], ["Ga", 0.3259, 0.6652, 0.5877], ["Ga", 0.3384, 0.166, 0.5883], ["Ga", 0.4938, 0.4944, 0.5899], ["Ga", 0.6556, 0.8213, 0.5925], ["Ga", 0.5039, 0.999, 0.5866], ["Ga", 0.6718, 0.3355, 0.5898], ["Ga", 0.8385, 0.6704, 0.5904], ["Ga", 0.8341, 0.1649, 0.5843], ["N", 0.1579, 0.6609, 0.5778], ["N", 0.3344, 0.9983, 0.5766], ["N", 0.1712, 0.1643, 0.5763], ["N", 0.3272, 0.498, 0.5763], ["N", 0.4966, 0.8283, 0.5755], ["N", 0.5038, 0.3342, 0.5763], ["N", 0.6645, 0.6622, 0.578], ["N", 0.8303, 0.9928, 0.5802], ["N", 0.6704, 0.169, 0.5746], ["N", 0.8388, 0.5012, 0.5788], ["N", 0.004, 0.8364, 0.576], ["N", 0.9988, 0.3343, 0.577], ["Ga", 0.1641, 0.6655, 0.5363], ["Ga", 0.3322, 0.9992, 0.5354], ["Ga", 0.1668, 0.1657, 0.5356], ["Ga", 0.3326, 0.4996, 0.5354], ["Ga", 0.4999, 0.8323, 0.5349], ["Ga", 0.5008, 0.3339, 0.5354], ["Ga", 0.6667, 0.666, 0.5364], ["Ga", 0.8333, 0.9971, 0.5363], ["Ga", 0.6667, 0.1678, 0.5341], ["Ga", 0.8355, 0.5007, 0.5369], ["Ga", 0.001, 0.8342, 0.5359], ["Ga", 0.0013, 0.3362, 0.5355], ["N", 0.0, 0.5, 0.5224], ["N", 0.1667, 0.8333, 0.5224], ["N", 0.0, 0.0, 0.5224], ["N", 0.1667, 0.3333, 0.5224], ["N", 0.3333, 0.6667, 0.5224], ["N", 0.3333, 0.1667, 0.5224], ["N", 0.5, 0.5, 0.5224], ["N", 0.6667, 0.8333, 0.5224], ["N", 0.5, 0.0, 0.5224], ["N", 0.6667, 0.3333, 0.5224], ["N", 0.8333, 0.6667, 0.5224], ["N", 0.8333, 0.1667, 0.5224], ["Ga", 0.0, 0.5, 0.4812], ["Ga", 0.1667, 0.8333, 0.4812], ["Ga", 0.0, 0.0, 0.4812], ["Ga", 0.1667, 0.3333, 0.4812], ["Ga", 0.3333, 0.6667, 0.4812], ["Ga", 0.3333, 0.1667, 0.4812], ["Ga", 0.5, 0.5, 0.4812], ["Ga", 0.6667, 0.8333, 0.4812], ["Ga", 0.5, 0.0, 0.4812], ["Ga", 0.6667, 0.3333, 0.4812], ["Ga", 0.8333, 0.6667, 0.4812], ["Ga", 0.8333, 0.1667, 0.4812], ["N", 0.1667, 0.6667, 0.4677], ["N", 0.3333, 1.0, 0.4677], ["N", 0.1667, 0.1667, 0.4677], ["N", 0.3333, 0.5, 0.4677], ["N", 0.5, 0.8333, 0.4677], ["N", 0.5, 0.3333, 0.4677], ["N", 0.6667, 0.6667, 0.4677], ["N", 0.8333, 1.0, 0.4677], ["N", 0.6667, 0.1667, 0.4677], ["N", 0.8333, 0.5, 0.4677], ["N", 0.0, 0.8333, 0.4677], ["N", 1.0, 0.3333, 0.4677], ["Ga", 0.1667, 0.6667, 0.4265], ["Ga", 0.3333, 1.0, 0.4265], ["Ga", 0.1667, 0.1667, 0.4265], ["Ga", 0.3333, 0.5, 0.4265], ["Ga", 0.5, 0.8333, 0.4265], ["Ga", 0.5, 0.3333, 0.4265], ["Ga", 0.6667, 0.6667, 0.4265], ["Ga", 0.8333, 1.0, 0.4265], ["Ga", 0.6667, 0.1667, 0.4265], ["Ga", 0.8333, 0.5, 0.4265], ["Ga", 0.0, 0.8333, 0.4265], ["Ga", 1.0, 0.3333, 0.4265], ["N", 0.0, 0.5, 0.4131], ["N", 0.1667, 0.8333, 0.4131], ["N", 0.0, 0.0, 0.4131], ["N", 0.1667, 0.3333, 0.4131], ["N", 0.3333, 0.6667, 0.4131], ["N", 0.3333, 0.1667, 0.4131], ["N", 0.5, 0.5, 0.4131], ["N", 0.6667, 0.8333, 0.4131], ["N", 0.5, 0.0, 0.4131], ["N", 0.6667, 0.3333, 0.4131], ["N", 0.8333, 0.6667, 0.4131], ["N", 0.8333, 0.1667, 0.4131], ["Ga", 0.0, 0.5, 0.3719], ["Ga", 0.1667, 0.8333, 0.3719], ["Ga", 0.0, 0.0, 0.3719], ["Ga", 0.1667, 0.3333, 0.3719], ["Ga", 0.3333, 0.6667, 0.3719], ["Ga", 0.3333, 0.1667, 0.3719], ["Ga", 0.5, 0.5, 0.3719], ["Ga", 0.6667, 0.8333, 0.3719], ["Ga", 0.5, 0.0, 0.3719], ["Ga", 0.6667, 0.3333, 0.3719], ["Ga", 0.8333, 0.6667, 0.3719], ["Ga", 0.8333, 0.1667, 0.3719], ["N", 0.1667, 0.6667, 0.3584], ["N", 0.3333, 1.0, 0.3584], ["N", 0.1667, 0.1667, 0.3584], ["N", 0.3333, 0.5, 0.3584], ["N", 0.5, 0.8333, 0.3584], ["N", 0.5, 0.3333, 0.3584], ["N", 0.6667, 0.6667, 0.3584], ["N", 0.8333, 1.0, 0.3584], ["N", 0.6667, 0.1667, 0.3584], ["N", 0.8333, 0.5, 0.3584], ["N", 0.0, 0.8333, 0.3584], ["N", 1.0, 0.3333, 0.3584], ["H", 0.3333, 1.0, 0.3369], ["H", 0.1667, 0.1667, 0.3369], ["H", 0.3333, 0.5, 0.3369], ["H", 0.5, 0.8333, 0.3369], ["H", 0.6667, 0.6667, 0.3369], ["H", 0.6667, 0.1667, 0.3369], ["H", 0.8333, 0.5, 0.3369], ["H", 0.0, 0.8333, 0.3369], ["H", 1.0, 0.3333, 0.3369], ["Ga", 0.9988, 0.4993, 0.0001], ["Ga", 0.1734, 0.8346, 0.0064], ["Ga", 0.0034, 0.0026, 0.0061], ["Ga", 0.1719, 0.3473, 0.9975], ["Ga", 0.3505, 0.6697, 0.0021], ["Ga", 0.3387, 0.1693, 0.9976], ["Ga", 0.5008, 0.4956, 0.9982], ["Ga", 0.6764, 0.8416, 0.995], ["Ga", 0.5035, 0.9934, 0.0032], ["Ga", 0.6581, 0.3179, 0.9985], ["Ga", 0.8317, 0.6634, 0.9969], ["Ga", 0.8419, 0.1727, 0.0037], ["N", 0.1747, 0.6678, 0.013], ["N", 0.3377, 0.002, 0.0147], ["N", 0.1715, 0.1731, 0.0105], ["N", 0.3394, 0.4995, 0.0144], ["N", 0.5142, 0.8365, 0.0153], ["N", 0.5008, 0.3288, 0.0139], ["N", 0.6684, 0.6695, 0.0105], ["N", 0.838, 0.0006, 0.0147], ["N", 0.6696, 0.1619, 0.015], ["N", 0.8271, 0.4946, 0.0113], ["N", 0.0028, 0.8323, 0.0126], ["N", 0.0078, 0.3412, 0.0152], ["Ga", 0.1678, 0.6649, 0.0552], ["Ga", 0.3354, 0.0023, 0.0557], ["Ga", 0.1698, 0.1704, 0.0542], ["Ga", 0.3346, 0.4993, 0.0547], ["Ga", 0.5028, 0.834, 0.0554], ["Ga", 0.5007, 0.3333, 0.0543], ["Ga", 0.6657, 0.6673, 0.0527], ["Ga", 0.8311, 0.9988, 0.0555], ["Ga", 0.6671, 0.167, 0.0555], ["Ga", 0.8314, 0.4986, 0.0535], ["Ga", 0.9984, 0.8314, 0.0557], ["Ga", 0.002, 0.3349, 0.0553], ["N", 0.0, 0.5, 0.0681], ["N", 0.1667, 0.8333, 0.0681], ["N", 0.0, 0.0, 0.0681], ["N", 0.1667, 0.3333, 0.0681], ["N", 0.3333, 0.6667, 0.0681], ["N", 0.3333, 0.1667, 0.0681], ["N", 0.5, 0.5, 0.0681], ["N", 0.6667, 0.8333, 0.0681], ["N", 0.5, 0.0, 0.0681], ["N", 0.6667, 0.3333, 0.0681], ["N", 0.8333, 0.6667, 0.0681], ["N", 0.8333, 0.1667, 0.0681], ["Ga", 0.0, 0.5, 0.1093], ["Ga", 0.1667, 0.8333, 0.1093], ["Ga", 0.0, 0.0, 0.1093], ["Ga", 0.1667, 0.3333, 0.1093], ["Ga", 0.3333, 0.6667, 0.1093], ["Ga", 0.3333, 0.1667, 0.1093], ["Ga", 0.5, 0.5, 0.1093], ["Ga", 0.6667, 0.8333, 0.1093], ["Ga", 0.5, 0.0, 0.1093], ["Ga", 0.6667, 0.3333, 0.1093], ["Ga", 0.8333, 0.6667, 0.1093], ["Ga", 0.8333, 0.1667, 0.1093], ["N", 0.1667, 0.6667, 0.1228], ["N", 0.3333, 1.0, 0.1228], ["N", 0.1667, 0.1667, 0.1228], ["N", 0.3333, 0.5, 0.1228], ["N", 0.5, 0.8333, 0.1228], ["N", 0.5, 0.3333, 0.1228], ["N", 0.6667, 0.6667, 0.1228], ["N", 0.8333, 1.0, 0.1228], ["N", 0.6667, 0.1667, 0.1228], ["N", 0.8333, 0.5, 0.1228], ["N", 0.0, 0.8333, 0.1228], ["N", 1.0, 0.3333, 0.1228], ["Ga", 0.1667, 0.6667, 0.164], ["Ga", 0.3333, 1.0, 0.164], ["Ga", 0.1667, 0.1667, 0.164], ["Ga", 0.3333, 0.5, 0.164], ["Ga", 0.5, 0.8333, 0.164], ["Ga", 0.5, 0.3333, 0.164], ["Ga", 0.6667, 0.6667, 0.164], ["Ga", 0.8333, 1.0, 0.164], ["Ga", 0.6667, 0.1667, 0.164], ["Ga", 0.8333, 0.5, 0.164], ["Ga", 0.0, 0.8333, 0.164], ["Ga", 1.0, 0.3333, 0.164], ["N", 0.0, 0.5, 0.1775], ["N", 0.1667, 0.8333, 0.1775], ["N", 0.0, 0.0, 0.1775], ["N", 0.1667, 0.3333, 0.1775], ["N", 0.3333, 0.6667, 0.1775], ["N", 0.3333, 0.1667, 0.1775], ["N", 0.5, 0.5, 0.1775], ["N", 0.6667, 0.8333, 0.1775], ["N", 0.5, 0.0, 0.1775], ["N", 0.6667, 0.3333, 0.1775], ["N", 0.8333, 0.6667, 0.1775], ["N", 0.8333, 0.1667, 0.1775], ["Ga", 0.0, 0.5, 0.2186], ["Ga", 0.1667, 0.8333, 0.2186], ["Ga", 0.0, 0.0, 0.2186], ["Ga", 0.1667, 0.3333, 0.2186], ["Ga", 0.3333, 0.6667, 0.2186], ["Ga", 0.3333, 0.1667, 0.2186], ["Ga", 0.5, 0.5, 0.2186], ["Ga", 0.6667, 0.8333, 0.2186], ["Ga", 0.5, 0.0, 0.2186], ["Ga", 0.6667, 0.3333, 0.2186], ["Ga", 0.8333, 0.6667, 0.2186], ["Ga", 0.8333, 0.1667, 0.2186], ["N", 0.1667, 0.6667, 0.2321], ["N", 0.3333, 1.0, 0.2321], ["N", 0.1667, 0.1667, 0.2321], ["N", 0.3333, 0.5, 0.2321], ["N", 0.5, 0.8333, 0.2321], ["N", 0.5, 0.3333, 0.2321], ["N", 0.6667, 0.6667, 0.2321], ["N", 0.8333, 1.0, 0.2321], ["N", 0.6667, 0.1667, 0.2321], ["N", 0.8333, 0.5, 0.2321], ["N", 0.0, 0.8333, 0.2321], ["N", 1.0, 0.3333, 0.2321], ["H", 0.3333, 1.0, 0.2536], ["H", 0.1667, 0.1667, 0.2536], ["H", 0.3333, 0.5, 0.2536], ["H", 0.5, 0.8333, 0.2536], ["H", 0.6667, 0.6667, 0.2536], ["H", 0.6667, 0.1667, 0.2536], ["H", 0.8333, 0.5, 0.2536], ["H", 0.0, 0.8333, 0.2536], ["H", 1.0, 0.3333, 0.2536], ["Si", 0.8339, 0.3041, 0.7157], ["Si", 0.299, 0.5416, 0.7011], ["Si", 0.3154, 0.0263, 0.8957], ["N", 0.9698, 0.3645, 0.7405], ["N", 0.3497, 0.1698, 0.7196], ["O", 0.8393, 0.9148, 0.6976], ["O", 0.5104, 0.1292, 0.6728], ["O", 0.8533, 0.4331, 0.8321], ["O", 0.7763, 0.2859, 0.7817], ["O", 0.6038, 0.2227, 0.9642], ["N", 0.7381, 0.9095, 0.9569], ["N", 0.4343, 0.4739, 0.6283], ["N", 0.338, 0.4209, 0.7169], ["Si", 0.3396, 0.172, 0.7812], ["Si", 0.5045, 0.1682, 0.7333], ["Si", 0.59, 0.0161, 0.9049], ["Si", 0.714, 0.4451, 0.8957], ["N", 0.8295, 0.1557, 0.833], ["O", 0.8893, 0.3977, 0.6868], ["O", 0.7777, 0.746, 0.7765], ["Si", 0.9924, 0.0083, 0.9017], ["N", 0.6445, 0.9817, 0.676], ["Si", 0.6854, 0.6773, 0.7481], ["O", 0.5571, 0.9076, 0.8269], ["Si", 0.4141, 0.7921, 0.9426], ["O", 0.8183, 0.6009, 0.9059], ["O", 0.2429, 0.2767, 0.8612], ["O", 0.8027, 0.7011, 0.724], ["Si", 0.4233, 0.7055, 0.7497], ["O", 0.3155, 0.1765, 0.8147], ["O", 0.0573, 0.7862, 0.9245], ["O", 0.4671, 0.4162, 0.9635], ["O", 0.3934, 0.1729, 0.8777], ["O", 0.1477, 0.4425, 0.6838], ["Si", 0.8306, 0.078, 0.9438], ["Si", 0.9191, 0.8296, 0.705], ["Si", 0.5566, 0.9086, 0.6456], ["O", 0.3955, 0.8564, 0.6665], ["O", 0.5769, 0.6997, 0.8104], ["O", 0.7488, 0.1052, 0.9183], ["O", 0.5888, 0.1522, 0.8216], ["Si", 0.1525, 0.7356, 0.9076], ["N", 0.2427, 0.692, 0.9318], ["O", 0.8459, 0.6928, 0.9596], ["N", 0.5776, 0.6256, 0.9248], ["O", 0.8734, 0.7084, 0.6274], ["Si", 0.4772, 0.7702, 0.8077], ["O", 0.0125, 0.5261, 0.9624], ["N", 0.0437, 0.9946, 0.6323], ["O", 0.5675, 0.5114, 0.7516], ["O", 0.0671, 0.9215, 0.7214], ["Si", 0.7429, 0.7494, 0.8098], ["Si", 0.3474, 0.2946, 0.6977], ["O", 0.1265, 0.6497, 0.6728], ["N", 0.0493, 0.4102, 0.8018], ["N", 0.3361, 0.5433, 0.7683], ["N", 0.1622, 0.822, 0.6313], ["O", 0.3168, 0.6512, 0.8165], ["O", 0.1068, 0.2635, 0.6246], ["N", 0.2367, 0.2335, 0.6677], ["O", 0.672, 0.2726, 0.7235], ["N", 0.3286, 0.6776, 0.7209], ["Si", 0.9366, 0.3453, 0.8317], ["O", 0.9732, 0.7959, 0.676], ["O", 0.4045, 0.2005, 0.6291], ["N", 0.1665, 0.0529, 0.8997], ["O", 0.5866, 0.7432, 0.7409], ["O", 0.7831, 0.6442, 0.826], ["O", 0.0039, 0.4589, 0.6346], ["Si", 0.4636, 0.0978, 0.9508], ["Si", 0.8141, 0.0381, 0.6868], ["Si", 0.3955, 0.4458, 0.7516], ["O", 0.3272, 0.1031, 0.9613], ["O", 0.3299, 0.3008, 0.7681], ["Si", 0.9744, 0.202, 0.7369], ["O", 0.2538, 0.8647, 0.8866], ["Si", 0.9844, 0.4353, 0.8901], ["O", 0.4287, 0.6976, 0.9666], ["O", 0.9355, 0.1679, 0.7703], ["N", 0.4934, 0.1804, 0.7696], ["Si", 0.2258, 0.2448, 0.8282], ["O", 0.8818, 0.1975, 0.9665], ["N", 0.8532, 0.856, 0.9136], ["O", 0.4146, 0.6048, 0.6747], ["O", 0.0943, 0.1611, 0.7296], ["O", 0.3049, 0.6595, 0.6301], ["O", 0.0044, 0.1342, 0.9267], ["Si", 0.5383, 0.1676, 0.6396], ["N", 0.5415, 0.851, 0.9167], ["O", 0.6328, 0.3936, 0.8063], ["Si", 0.4391, 0.6203, 0.6419], ["Si", 0.889, 0.7298, 0.9273], ["N", 0.84, 0.1486, 0.7133], ["Si", 0.0802, 0.15, 0.6486], ["Si", 0.0352, 0.4782, 0.6684], ["O", 0.2782, 0.3957, 0.8152], ["Si", 0.1528, 0.3177, 0.9289], ["N", 0.5759, 0.7802, 0.6307], ["Si", 0.4885, 0.4552, 0.9303], ["Si", 0.5055, 0.9953, 0.6889], ["Si", 0.9145, 0.058, 0.8383], ["Si", 0.3902, 0.3266, 0.6482], ["O", 0.6646, 0.4433, 0.8632], ["O", 0.8154, 0.3739, 0.8948], ["N", 0.185, 0.4061, 0.96], ["N", 0.3093, 0.3382, 0.9157], ["O", 0.6089, 0.0499, 0.8716], ["Si", 0.6479, 0.0658, 0.8385], ["O", 0.933, 0.1218, 0.663], ["O", 0.0201, 0.3813, 0.861], ["Si", 0.0116, 0.8305, 0.6428], ["N", 0.4604, 0.0549, 0.9164], ["O", 0.4606, 0.818, 0.7758], ["Si", 0.6681, 0.7951, 0.9271], ["Si", 0.7354, 0.4819, 0.8325], ["Si", 0.2377, 0.7478, 0.6499], ["Si", 0.1771, 0.071, 0.7345], ["N", 0.5362, 0.0228, 0.6252], ["O", 0.944, 0.0471, 0.8719], ["O", 0.0577, 0.6045, 0.8876], ["Si", 0.131, 0.5159, 0.9447], ["O", 0.8277, 0.903, 0.8244], ["N", 0.0745, 0.4069, 0.9153], ["Si", 0.2849, 0.2247, 0.8888], ["O", 0.4781, 0.0141, 0.7212], ["O", 0.6698, 0.3075, 0.6282], ["O", 0.0628, 0.1378, 0.8221], ["O", 0.4871, 0.3648, 0.6765], ["O", 0.5738, 0.3818, 0.915], ["Si", 0.2396, 0.5009, 0.7997], ["Si", 0.6262, 0.2525, 0.7944], ["O", 0.4485, 0.9431, 0.9637], ["O", 0.2061, 0.0392, 0.7664], ["Si", 0.9345, 0.3176, 0.7751]]}, "structure_after_r2scan": {"lattice_angstrom": [[9.567, 5.524, 0.0], [-9.567, 5.524, 0.0], [0.0, 0.0, 47.513]], "sites_fractional": [["Ga", 0.9952, 0.4938, 0.596], ["Ga", 0.1625, 0.8327, 0.5916], ["Ga", 0.0038, 0.9988, 0.5935], ["Ga", 0.1603, 0.3269, 0.5898], ["Ga", 0.3225, 0.6651, 0.5881], ["Ga", 0.3353, 0.1656, 0.5887], ["Ga", 0.49, 0.4932, 0.5904], ["Ga", 0.6508, 0.8202, 0.593], ["Ga", 0.5014, 0.999, 0.587], ["Ga", 0.6685, 0.3345, 0.5906], ["Ga", 0.8345, 0.6696, 0.5906], ["Ga", 0.8334, 0.1658, 0.5854], ["N", 0.1554, 0.6616, 0.5778], ["N", 0.3315, 0.9981, 0.5767], ["N", 0.1686, 0.164, 0.5765], ["N", 0.3243, 0.4983, 0.5764], ["N", 0.4934, 0.8282, 0.5755], ["N", 0.501, 0.3337, 0.5765], ["N", 0.6605, 0.6615, 0.5782], ["N", 0.8268, 0.9922, 0.58], ["N", 0.6691, 0.1693, 0.5751], ["N", 0.8349, 0.5002, 0.5789], ["N", 0.0005, 0.8359, 0.5761], ["N", 0.9969, 0.335, 0.5766], ["Ga", 0.1638, 0.6656, 0.5365], ["Ga", 0.3318, 0.9992, 0.5356], ["Ga", 0.1667, 0.1658, 0.5359], ["Ga", 0.3321, 0.4997, 0.5356], ["Ga", 0.4995, 0.8323, 0.5351], ["Ga", 0.5006, 0.3339, 0.5357], ["Ga", 0.6661, 0.666, 0.5366], ["Ga", 0.8327, 0.9971, 0.5366], ["Ga", 0.6668, 0.1679, 0.5346], ["Ga", 0.8348, 0.5004, 0.5371], ["Ga", 0.0006, 0.8341, 0.5361], ["Ga", 0.0009, 0.3359, 0.5357], ["N", 0.0, 0.5, 0.5224], ["N", 0.1667, 0.8333, 0.5224], ["N", 0.0, 0.0, 0.5224], ["N", 0.1667, 0.3333, 0.5224], ["N", 0.3333, 0.6667, 0.5224], ["N", 0.3333, 0.1667, 0.5224], ["N", 0.5, 0.5, 0.5224], ["N", 0.6667, 0.8333, 0.5224], ["N", 0.5, 0.0, 0.5224], ["N", 0.6667, 0.3333, 0.5224], ["N", 0.8333, 0.6667, 0.5224], ["N", 0.8333, 0.1667, 0.5224], ["Ga", 0.0, 0.5, 0.4812], ["Ga", 0.1667, 0.8333, 0.4812], ["Ga", 0.0, 0.0, 0.4812], ["Ga", 0.1667, 0.3333, 0.4812], ["Ga", 0.3333, 0.6667, 0.4812], ["Ga", 0.3333, 0.1667, 0.4812], ["Ga", 0.5, 0.5, 0.4812], ["Ga", 0.6667, 0.8333, 0.4812], ["Ga", 0.5, 0.0, 0.4812], ["Ga", 0.6667, 0.3333, 0.4812], ["Ga", 0.8333, 0.6667, 0.4812], ["Ga", 0.8333, 0.1667, 0.4812], ["N", 0.1667, 0.6667, 0.4677], ["N", 0.3333, 1.0, 0.4677], ["N", 0.1667, 0.1667, 0.4677], ["N", 0.3333, 0.5, 0.4677], ["N", 0.5, 0.8333, 0.4677], ["N", 0.5, 0.3333, 0.4677], ["N", 0.6667, 0.6667, 0.4677], ["N", 0.8333, 1.0, 0.4677], ["N", 0.6667, 0.1667, 0.4677], ["N", 0.8333, 0.5, 0.4677], ["N", 0.0, 0.8333, 0.4677], ["N", 1.0, 0.3333, 0.4677], ["Ga", 0.1667, 0.6667, 0.4265], ["Ga", 0.3333, 1.0, 0.4265], ["Ga", 0.1667, 0.1667, 0.4265], ["Ga", 0.3333, 0.5, 0.4265], ["Ga", 0.5, 0.8333, 0.4265], ["Ga", 0.5, 0.3333, 0.4265], ["Ga", 0.6667, 0.6667, 0.4265], ["Ga", 0.8333, 1.0, 0.4265], ["Ga", 0.6667, 0.1667, 0.4265], ["Ga", 0.8333, 0.5, 0.4265], ["Ga", 0.0, 0.8333, 0.4265], ["Ga", 1.0, 0.3333, 0.4265], ["N", 0.0, 0.5, 0.4131], ["N", 0.1667, 0.8333, 0.4131], ["N", 0.0, 0.0, 0.4131], ["N", 0.1667, 0.3333, 0.4131], ["N", 0.3333, 0.6667, 0.4131], ["N", 0.3333, 0.1667, 0.4131], ["N", 0.5, 0.5, 0.4131], ["N", 0.6667, 0.8333, 0.4131], ["N", 0.5, 0.0, 0.4131], ["N", 0.6667, 0.3333, 0.4131], ["N", 0.8333, 0.6667, 0.4131], ["N", 0.8333, 0.1667, 0.4131], ["Ga", 0.0, 0.5, 0.3719], ["Ga", 0.1667, 0.8333, 0.3719], ["Ga", 0.0, 0.0, 0.3719], ["Ga", 0.1667, 0.3333, 0.3719], ["Ga", 0.3333, 0.6667, 0.3719], ["Ga", 0.3333, 0.1667, 0.3719], ["Ga", 0.5, 0.5, 0.3719], ["Ga", 0.6667, 0.8333, 0.3719], ["Ga", 0.5, 0.0, 0.3719], ["Ga", 0.6667, 0.3333, 0.3719], ["Ga", 0.8333, 0.6667, 0.3719], ["Ga", 0.8333, 0.1667, 0.3719], ["N", 0.1667, 0.6667, 0.3584], ["N", 0.3333, 1.0, 0.3584], ["N", 0.1667, 0.1667, 0.3584], ["N", 0.3333, 0.5, 0.3584], ["N", 0.5, 0.8333, 0.3584], ["N", 0.5, 0.3333, 0.3584], ["N", 0.6667, 0.6667, 0.3584], ["N", 0.8333, 1.0, 0.3584], ["N", 0.6667, 0.1667, 0.3584], ["N", 0.8333, 0.5, 0.3584], ["N", 0.0, 0.8333, 0.3584], ["N", 1.0, 0.3333, 0.3584], ["H", 0.3333, 1.0, 0.3369], ["H", 0.1667, 0.1667, 0.3369], ["H", 0.3333, 0.5, 0.3369], ["H", 0.5, 0.8333, 0.3369], ["H", 0.6667, 0.6667, 0.3369], ["H", 0.6667, 0.1667, 0.3369], ["H", 0.8333, 0.5, 0.3369], ["H", 0.0, 0.8333, 0.3369], ["H", 1.0, 0.3333, 0.3369], ["Ga", 0.9966, 0.4996, 0.0001], ["Ga", 0.1737, 0.8367, 0.0054], ["Ga", 0.0023, 0.0025, 0.0051], ["Ga", 0.1707, 0.3494, 0.997], ["Ga", 0.3476, 0.6707, 0.0019], ["Ga", 0.3366, 0.1712, 0.9974], ["Ga", 0.4983, 0.4958, 0.9978], ["Ga", 0.6748, 0.8431, 0.9947], ["Ga", 0.5022, 0.9955, 0.0023], ["Ga", 0.6549, 0.3164, 0.9986], ["Ga", 0.8299, 0.664, 0.9968], ["Ga", 0.8405, 0.1727, 0.0032], ["N", 0.1727, 0.6687, 0.0131], ["N", 0.3372, 0.0038, 0.0148], ["N", 0.1695, 0.1743, 0.0107], ["N", 0.338, 0.501, 0.0143], ["N", 0.5123, 0.8379, 0.0149], ["N", 0.4995, 0.3302, 0.0139], ["N", 0.6664, 0.67, 0.0104], ["N", 0.8374, 0.0014, 0.0145], ["N", 0.669, 0.1622, 0.015], ["N", 0.8248, 0.4948, 0.0114], ["N", 0.0021, 0.8327, 0.0127], ["N", 0.0059, 0.3413, 0.015], ["Ga", 0.1677, 0.6653, 0.0549], ["Ga", 0.3353, 0.0023, 0.0554], ["Ga", 0.1694, 0.1705, 0.0538], ["Ga", 0.3343, 0.4993, 0.0544], ["Ga", 0.5028, 0.8343, 0.0549], ["Ga", 0.5005, 0.3335, 0.0541], ["Ga", 0.6652, 0.6673, 0.0525], ["Ga", 0.8312, 0.999, 0.0552], ["Ga", 0.6668, 0.1668, 0.0552], ["Ga", 0.8308, 0.4985, 0.0533], ["Ga", 0.9986, 0.8316, 0.0552], ["Ga", 0.0018, 0.3349, 0.055], ["N", 0.0, 0.5, 0.0681], ["N", 0.1667, 0.8333, 0.0681], ["N", 0.0, 0.0, 0.0681], ["N", 0.1667, 0.3333, 0.0681], ["N", 0.3333, 0.6667, 0.0681], ["N", 0.3333, 0.1667, 0.0681], ["N", 0.5, 0.5, 0.0681], ["N", 0.6667, 0.8333, 0.0681], ["N", 0.5, 0.0, 0.0681], ["N", 0.6667, 0.3333, 0.0681], ["N", 0.8333, 0.6667, 0.0681], ["N", 0.8333, 0.1667, 0.0681], ["Ga", 0.0, 0.5, 0.1093], ["Ga", 0.1667, 0.8333, 0.1093], ["Ga", 0.0, 0.0, 0.1093], ["Ga", 0.1667, 0.3333, 0.1093], ["Ga", 0.3333, 0.6667, 0.1093], ["Ga", 0.3333, 0.1667, 0.1093], ["Ga", 0.5, 0.5, 0.1093], ["Ga", 0.6667, 0.8333, 0.1093], ["Ga", 0.5, 0.0, 0.1093], ["Ga", 0.6667, 0.3333, 0.1093], ["Ga", 0.8333, 0.6667, 0.1093], ["Ga", 0.8333, 0.1667, 0.1093], ["N", 0.1667, 0.6667, 0.1228], ["N", 0.3333, 1.0, 0.1228], ["N", 0.1667, 0.1667, 0.1228], ["N", 0.3333, 0.5, 0.1228], ["N", 0.5, 0.8333, 0.1228], ["N", 0.5, 0.3333, 0.1228], ["N", 0.6667, 0.6667, 0.1228], ["N", 0.8333, 1.0, 0.1228], ["N", 0.6667, 0.1667, 0.1228], ["N", 0.8333, 0.5, 0.1228], ["N", 0.0, 0.8333, 0.1228], ["N", 1.0, 0.3333, 0.1228], ["Ga", 0.1667, 0.6667, 0.164], ["Ga", 0.3333, 1.0, 0.164], ["Ga", 0.1667, 0.1667, 0.164], ["Ga", 0.3333, 0.5, 0.164], ["Ga", 0.5, 0.8333, 0.164], ["Ga", 0.5, 0.3333, 0.164], ["Ga", 0.6667, 0.6667, 0.164], ["Ga", 0.8333, 1.0, 0.164], ["Ga", 0.6667, 0.1667, 0.164], ["Ga", 0.8333, 0.5, 0.164], ["Ga", 0.0, 0.8333, 0.164], ["Ga", 1.0, 0.3333, 0.164], ["N", 0.0, 0.5, 0.1775], ["N", 0.1667, 0.8333, 0.1775], ["N", 0.0, 0.0, 0.1775], ["N", 0.1667, 0.3333, 0.1775], ["N", 0.3333, 0.6667, 0.1775], ["N", 0.3333, 0.1667, 0.1775], ["N", 0.5, 0.5, 0.1775], ["N", 0.6667, 0.8333, 0.1775], ["N", 0.5, 0.0, 0.1775], ["N", 0.6667, 0.3333, 0.1775], ["N", 0.8333, 0.6667, 0.1775], ["N", 0.8333, 0.1667, 0.1775], ["Ga", 0.0, 0.5, 0.2186], ["Ga", 0.1667, 0.8333, 0.2186], ["Ga", 0.0, 0.0, 0.2186], ["Ga", 0.1667, 0.3333, 0.2186], ["Ga", 0.3333, 0.6667, 0.2186], ["Ga", 0.3333, 0.1667, 0.2186], ["Ga", 0.5, 0.5, 0.2186], ["Ga", 0.6667, 0.8333, 0.2186], ["Ga", 0.5, 0.0, 0.2186], ["Ga", 0.6667, 0.3333, 0.2186], ["Ga", 0.8333, 0.6667, 0.2186], ["Ga", 0.8333, 0.1667, 0.2186], ["N", 0.1667, 0.6667, 0.2321], ["N", 0.3333, 1.0, 0.2321], ["N", 0.1667, 0.1667, 0.2321], ["N", 0.3333, 0.5, 0.2321], ["N", 0.5, 0.8333, 0.2321], ["N", 0.5, 0.3333, 0.2321], ["N", 0.6667, 0.6667, 0.2321], ["N", 0.8333, 1.0, 0.2321], ["N", 0.6667, 0.1667, 0.2321], ["N", 0.8333, 0.5, 0.2321], ["N", 0.0, 0.8333, 0.2321], ["N", 1.0, 0.3333, 0.2321], ["H", 0.3333, 1.0, 0.2536], ["H", 0.1667, 0.1667, 0.2536], ["H", 0.3333, 0.5, 0.2536], ["H", 0.5, 0.8333, 0.2536], ["H", 0.6667, 0.6667, 0.2536], ["H", 0.6667, 0.1667, 0.2536], ["H", 0.8333, 0.5, 0.2536], ["H", 0.0, 0.8333, 0.2536], ["H", 1.0, 0.3333, 0.2536], ["Si", 0.8178, 0.3022, 0.7154], ["Si", 0.2856, 0.5424, 0.7012], ["Si", 0.3021, 0.0254, 0.8952], ["N", 0.9523, 0.3632, 0.7402], ["N", 0.332, 0.1669, 0.7196], ["O", 0.8277, 0.9141, 0.6972], ["O", 0.4959, 0.1233, 0.6731], ["O", 0.8379, 0.4351, 0.8324], ["O", 0.7591, 0.2855, 0.7819], ["O", 0.5865, 0.2118, 0.9655], ["N", 0.7304, 0.911, 0.9568], ["N", 0.4237, 0.4699, 0.6284], ["N", 0.3228, 0.4201, 0.717], ["Si", 0.3229, 0.1723, 0.7812], ["Si", 0.4877, 0.1664, 0.7332], ["Si", 0.5764, 0.0134, 0.9045], ["Si", 0.7017, 0.4443, 0.8957], ["N", 0.8117, 0.155, 0.833], ["O", 0.8744, 0.3943, 0.6862], ["O", 0.7618, 0.7485, 0.7763], ["Si", 0.9795, 0.0068, 0.9007], ["N", 0.6288, 0.975, 0.6767], ["Si", 0.6683, 0.6773, 0.7481], ["O", 0.5374, 0.9075, 0.8264], ["Si", 0.4018, 0.7885, 0.9419], ["O", 0.8069, 0.598, 0.9069], ["O", 0.229, 0.2764, 0.861], ["O", 0.7851, 0.6993, 0.7239], ["Si", 0.4054, 0.7053, 0.7492], ["O", 0.2998, 0.1783, 0.8147], ["O", 0.0478, 0.7867, 0.9241], ["O", 0.4534, 0.4102, 0.9638], ["O", 0.3826, 0.1733, 0.8778], ["O", 0.135, 0.4411, 0.6833], ["Si", 0.821, 0.0788, 0.9431], ["Si", 0.9039, 0.8265, 0.7052], ["Si", 0.5438, 0.9043, 0.646], ["O", 0.3817, 0.8519, 0.6663], ["O", 0.5591, 0.7009, 0.8099], ["O", 0.7358, 0.1033, 0.9179], ["O", 0.5717, 0.1537, 0.8218], ["Si", 0.1412, 0.7353, 0.9067], ["N", 0.2311, 0.6911, 0.931], ["O", 0.8429, 0.6998, 0.9599], ["N", 0.5688, 0.6244, 0.9265], ["O", 0.8629, 0.7055, 0.6275], ["Si", 0.4586, 0.7704, 0.8069], ["O", 0.0057, 0.5281, 0.9627], ["N", 0.0324, 0.9917, 0.6327], ["O", 0.5513, 0.5115, 0.7522], ["O", 0.05, 0.9187, 0.722], ["Si", 0.7248, 0.7502, 0.8095], ["Si", 0.3313, 0.2932, 0.698], ["O", 0.1119, 0.6465, 0.6727], ["N", 0.0315, 0.4108, 0.8015], ["N", 0.3191, 0.5434, 0.7681], ["N", 0.1511, 0.8194, 0.6315], ["O", 0.2987, 0.6522, 0.8162], ["O", 0.0887, 0.2561, 0.6238], ["N", 0.2224, 0.2325, 0.6674], ["O", 0.6554, 0.27, 0.723], ["N", 0.3154, 0.6808, 0.7199], ["Si", 0.9193, 0.3452, 0.8314], ["O", 0.9603, 0.7928, 0.6764], ["O", 0.3936, 0.1973, 0.6294], ["N", 0.154, 0.0522, 0.8992], ["O", 0.5698, 0.7431, 0.7408], ["O", 0.7642, 0.6447, 0.826], ["O", 0.9929, 0.4569, 0.6342], ["Si", 0.4475, 0.0906, 0.9507], ["Si", 0.8002, 0.036, 0.6869], ["Si", 0.3794, 0.4462, 0.7517], ["O", 0.3117, 0.0964, 0.9617], ["O", 0.3123, 0.3004, 0.768], ["Si", 0.9574, 0.2007, 0.737], ["O", 0.2415, 0.8644, 0.8856], ["Si", 0.9708, 0.4337, 0.8896], ["O", 0.4149, 0.694, 0.9661], ["O", 0.9185, 0.1678, 0.7704], ["N", 0.4771, 0.1808, 0.7695], ["Si", 0.2097, 0.2464, 0.8279], ["O", 0.87, 0.1976, 0.966], ["N", 0.842, 0.855, 0.9134], ["O", 0.4022, 0.6023, 0.6747], ["O", 0.0769, 0.159, 0.7297], ["O", 0.2943, 0.6569, 0.63], ["O", 0.9921, 0.1337, 0.9262], ["Si", 0.5272, 0.1642, 0.6402], ["N", 0.5314, 0.8496, 0.9168], ["O", 0.6158, 0.3936, 0.8066], ["Si", 0.429, 0.6167, 0.6422], ["Si", 0.8796, 0.7307, 0.9271], ["N", 0.8245, 0.1468, 0.713], ["Si", 0.0654, 0.147, 0.6487], ["Si", 0.0214, 0.475, 0.6684], ["O", 0.2607, 0.3977, 0.8153], ["Si", 0.1408, 0.3172, 0.9283], ["N", 0.565, 0.777, 0.6307], ["Si", 0.4773, 0.4538, 0.9304], ["Si", 0.4902, 0.9891, 0.6897], ["Si", 0.8976, 0.0587, 0.8381], ["Si", 0.3773, 0.3228, 0.6486], ["O", 0.6516, 0.447, 0.8636], ["O", 0.8021, 0.3721, 0.8948], ["N", 0.1729, 0.4045, 0.9596], ["N", 0.2978, 0.3367, 0.9156], ["O", 0.5917, 0.0474, 0.8714], ["Si", 0.6301, 0.0652, 0.8381], ["O", 0.9168, 0.119, 0.6624], ["O", 0.0048, 0.3795, 0.8605], ["Si", 0.0, 0.8275, 0.6433], ["N", 0.4451, 0.0501, 0.9164], ["O", 0.4414, 0.818, 0.7751], ["Si", 0.6574, 0.7937, 0.927], ["Si", 0.7194, 0.4831, 0.8324], ["Si", 0.2247, 0.7432, 0.65], ["Si", 0.1599, 0.0692, 0.7347], ["N", 0.5282, 0.0214, 0.6256], ["O", 0.9289, 0.0477, 0.8717], ["O", 0.0443, 0.6029, 0.8874], ["Si", 0.1211, 0.5162, 0.9441], ["O", 0.8101, 0.9029, 0.8246], ["N", 0.0607, 0.4052, 0.9151], ["Si", 0.273, 0.2245, 0.8883], ["O", 0.4612, 0.0108, 0.7216], ["O", 0.6585, 0.3052, 0.6289], ["O", 0.0466, 0.139, 0.8222], ["O", 0.4721, 0.3612, 0.6769], ["O", 0.563, 0.3795, 0.9156], ["Si", 0.222, 0.502, 0.7993], ["Si", 0.6092, 0.2529, 0.7944], ["O", 0.4333, 0.9367, 0.9637], ["O", 0.1887, 0.0387, 0.7667], ["Si", 0.9169, 0.3178, 0.7749]]}, "definitions": "The barrier for holes is the channel's valence edge less the insulator's, and that for electrons is the insulator's conduction edge less the channel's. By our own rule, the glass's valence edge passes over one filled level for every 20 anions, which in oxides usually puts it 0.2 to 0.7 eV under the highest, and with nitrogen can put it further. Its conduction edge passes over up to as many empty levels that are spread over fewer than ten atoms.", "run_times": ["r²SCAN and HSE06 on the channel's crystal (4 atoms): 11 s on 16 vCPUs (Intel Xeon).", "melt, quench and vibrations of the glass with PET-MAD, 6 runs (118 atoms): 2,823 to 2,901 s each on 4 vCPUs (AMD EPYC).", "r²SCAN relaxation of the glass in the DFT code, 6 runs (118 atoms): 81 to 374 s each on 16 vCPUs (AMD EPYC, Intel Xeon).", "levels of the glass in the DFT code, once with HSE06 and twice with dielectric-dependent PBE0, 6 runs (118 atoms): 159 to 203 s each on 16 vCPUs (AMD EPYC).", "melt and quench of the insulator on the channel with PET-MAD, 10 runs (302 atoms): 615 to 4,286 s each on 16 vCPUs (AMD EPYC, Intel Xeon).", "r²SCAN relaxation of the stack in the DFT code, 10 runs (392 atoms): 285 to 813 s each on 16 vCPUs (AMD EPYC, Intel Xeon)."]}